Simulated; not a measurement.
{"material": "Tm on GaAs(110)", "family": "semiconductors under one contact", "design": {"semiconductor": "GaAs", "face": "(110)", "contact": "Tm"}, "name": "Tm on GaAs(110)", "semiconductor": "GaAs", "semiconductor_face": "(110)", "contact": "Tm", "contact_structure": "hcp", "contact_space_group": "P6_3/mmc", "spin": "none, so any magnetic order is left out", "terminating_element": null, "segregated_element": null, "method": "Periodic cells of alternating semiconductor and contact, each with two interfaces and its own orientation of the contact, which takes the strain. The learned potential PET-MAD chose each cell's endings and arrangement. Our DFT code then relaxed all but the semiconductor's middle in r²SCAN (PAW, 480 eV). A barrier joins r²SCAN's Fermi level to the bulk's HSE06 band edges through the electrostatic potential in that middle, with spin–orbit coupling in the valence edge. It and the interface energy are means of the cell's two interfaces. The interface energy is against the bulk semiconductor and the strained contact, whose strain energy is the learned potential's, at the chemical potentials given, which are in the middle of any range that is left free, and against the pure element for any added atoms. That with no reservoir has each cell at the potentials that favour it least, of those that the two crystals allow. A relaxation has settled once its forces are under 0.12 eV/Å and the next step promises under 0.03 eV, or once they are under 0.35 eV/Å and two steps have gained under 0.03 eV.", "check_against_measurements": {"summary": "The calculated electron barriers were compared with 84 published values, for cleanly laid metals and a few silicides on 16 semiconductors, and their difference between two semiconductors under one contact was 0.42 eV off (root mean square), or 0.38 eV without two partly finished cases. Diamond, SiC, GaN and ZnO were then set aside, as their barriers had been 0.6 to 1.2 eV off in separate checks of changing the contact, and on the other eleven it was 0.30 eV off, against 0.58 eV for predicting none, with barriers that were 0.16 eV too low on average, and nearly 0.4 eV on ZnS, ZnTe and CdTe. The difference between two contacts on one III–V crystal was worse than predicting none, and so was that between two nitrides or other such compounds on Si or Ge. On Ge, counting a later comparison, six of the seven contacts that were calculated under 0.35 eV measure 0.49 to 0.60. The ordered alloys, InAs, GaSb, AlSb, AlP, BP, BAs, BeTe, CdSe, the polar faces of CdS, compound contacts on any of these but Si and Ge, hole barriers, interface energies and the effect of changing the face are unchecked.", "properties": {"electron barrier": {"bar": "missed, with an error in a change of 0.42 eV, against a bar of 0.40 and 1.50 for predicting no change, once two partly finished cases are counted", "least_change_taken_as_resolved": "0.45 eV"}}, "failed": {"a barrier's change between two contacts on one III–V crystal": "an error in a change of 0.22 eV, against a bar of 0.40 and 0.17 for predicting no change", "a barrier's change between two nitrides or other such compounds on Si or Ge": "an error in a change of 0.36 eV, against a bar of 0.40 and 0.26 for predicting no change"}}, "known_limit": "Where our DFT code holds a lanthanide's 4f shell in the core, it uses pslibrary's PAW files with an added f projector. That projector was set by agreement with VASP, so a repeat in VASP isn't wholly independent.", "notes": ["arsenic's chemical potential is against its layers as r²SCAN relaxed them, which lie much further apart than in grey arsenic", "the 4f electrons of Tm are held in the core, as for a trivalent atom", "every interface is clean and at 0 K; the search lets the outer 3 to 4 Å of each crystal mix, which for a reactive metal can take up most or all of the contact, as that may be only 11 Å thick", "the search is short and can miss the lowest arrangement, and the barriers have no image lowering or band bending", "the k-mesh is shifted to leave out the zone's centre, so states at a band's very edge aren't sampled; a negative barrier means that the Fermi level lies in the band, and its size is rough", "VASP supplied the band edges' small steps from the k-mesh to the true extrema, and the spin–orbit shift", "the learned potential was given Y in place of Tm"], "caution": "Some of these results are doubtful; see the notes after them.", "electron_barrier_eV": 0.38, "hole_barrier_eV": 0.84, "hse06_band_gap_eV": 1.23, "interface_energy_J_per_m2": -3.34, "interface_energy_with_no_reservoir_J_per_m2": -2.86, "values_are": "means over the cells", "cells_without_a_result": 0, "barrier_standard_error_eV": 0.23, "barrier_standard_error_is": "from the difference between a cell's two interfaces", "chemical_potentials_against_the_elements_eV": {"Ga": -0.45, "As": -0.45, "Tm": 0.0}, "cells": [{"contact_face": "(10-11)", "contact_strains_percent": [6.3, -4.8], "area_angstrom2": 45.5, "formula": "As30Ga24Tm20", "electron_barrier_eV": 0.38, "hole_barrier_eV": 0.84, "interface_energy_J_per_m2": -3.34, "rough_electron_barriers_at_the_semiconductors_upper_and_lower_faces_from_the_field_in_its_middle_eV": [0.61, 0.16], "k_mesh": [4, 4, 1], "largest_force_eV_per_angstrom": 0.053, "relaxation_settled": true, "thickest_mixed_layer_angstrom": 6.9, "contact_atoms": 20, "contact_atoms_over_3.6_angstrom_from_the_semiconductors": 0, "structure_from_the_learned_potential": {"lattice_angstrom": [[4.01, 5.671, 0.0], [-4.01, 5.671, 0.0], [1.056, -1.455, 39.683]], "species": ["Tm", "Tm", "Tm", "Tm", "As", "As", "As", "Tm", "Tm", "Tm", "Ga", "As", "Tm", "Ga", "As", "As", "Ga", "As", "Ga", "Ga", "Ga", "As", "As", "Ga", "As", "Ga", "As", "Ga", "As", "Ga", "As", "Ga", "As", "Ga", "As", "Ga", "As", "Ga", "As", "Ga", "As", "Ga", "As", "Ga", "As", "Ga", "As", "Ga", "As", "Ga", "As", "As", "As", "Ga", "Ga", "Tm", "Ga", "Ga", "As", "As", "Tm", "Tm", "Tm", "As", "As", "Tm", "Tm", "Tm", "Tm", "As", "Tm", "Tm", "Tm", "Tm"], "cartesian_positions_angstrom": [[0.275, 6.468, -18.389], [-1.604, 3.644, -17.984], [1.517, 2.493, -17.643], [3.304, 5.61, -17.363], [0.151, 8.808, -16.288], [0.522, 4.758, -16.239], [0.019, 1.565, -15.188], [1.198, 6.833, -14.557], [-2.205, 4.929, -14.375], [2.162, 3.496, -14.233], [-1.06, 7.019, -12.496], [0.13, 4.76, -12.507], [-0.079, 1.907, -12.209], [1.105, 8.396, -12.209], [-0.188, 10.427, -12.224], [-2.01, 7.059, -10.08], [0.068, 5.616, -10.124], [1.967, 7.209, -10.003], [-0.042, 11.288, -9.922], [-2.009, 8.48, -8.037], [2.032, 8.526, -7.981], [0.025, 4.25, -8.068], [-0.012, 9.884, -7.982], [0.0, 0.0, -6.015], [-2.005, 7.088, -6.015], [0.0, 5.671, -6.015], [2.005, 7.088, -6.015], [2.005, 2.835, -4.01], [0.0, 9.924, -4.01], [-2.005, 2.835, -4.01], [0.0, 4.253, -4.01], [-4.01, 5.671, -2.005], [-2.005, 7.088, -2.005], [0.0, 5.671, -2.005], [2.005, 7.088, -2.005], [2.005, 2.835, 0.0], [0.0, 9.924, 0.0], [-2.005, 2.835, 0.0], [0.0, 4.253, 0.0], [0.0, 0.0, 2.005], [-2.005, 7.088, 2.005], [0.0, 5.671, 2.005], [2.005, 7.088, 2.005], [-2.005, 8.506, 4.01], [0.0, 9.924, 4.01], [-2.005, 2.835, 4.01], [0.0, 4.253, 4.01], [0.0, 0.0, 6.015], [-2.005, 7.088, 6.015], [0.0, 5.671, 6.015], [2.005, 7.088, 6.015], [0.01, 9.937, 8.001], [0.118, 4.26, 8.014], [2.026, 8.594, 7.996], [-1.931, 8.256, 8.147], [2.301, 5.334, 9.867], [-0.605, 5.018, 10.303], [-2.354, 6.908, 10.217], [1.871, 8.117, 10.474], [-1.413, 9.013, 11.98], [-2.995, 4.723, 12.126], [-0.044, 2.574, 12.312], [0.355, 6.724, 12.494], [-0.804, 4.749, 14.106], [2.815, 6.343, 14.144], [2.408, 3.602, 14.862], [-2.87, 5.921, 15.719], [-1.034, 2.836, 16.112], [0.492, 6.223, 16.313], [0.306, 9.162, 17.063], [3.491, 5.699, 18.867], [1.664, 2.696, 18.392], [0.831, 7.759, 19.458], [-1.218, 4.837, 19.053]]}, "structure_relaxed_in_r2scan": {"lattice_angstrom": [[4.01, 5.671, 0.0], [-4.01, 5.671, 0.0], [0.965, -1.436, 39.111]], "species": ["Tm", "Tm", "Tm", "Tm", "As", "As", "As", "Tm", "Tm", "Tm", "Ga", "As", "Tm", "Ga", "As", "As", "Ga", "As", "Ga", "Ga", "Ga", "As", "As", "Ga", "As", "Ga", "As", "Ga", "As", "Ga", "As", "Ga", "As", "Ga", "As", "Ga", "As", "Ga", "As", "Ga", "As", "Ga", "As", "Ga", "As", "Ga", "As", "Ga", "As", "Ga", "As", "As", "As", "Ga", "Ga", "Tm", "Ga", "Ga", "As", "As", "Tm", "Tm", "Tm", "As", "As", "Tm", "Tm", "Tm", "Tm", "As", "Tm", "Tm", "Tm", "Tm"], "cartesian_positions_angstrom": [[0.266, 6.51, -18.21], [-1.641, 3.694, -17.895], [1.483, 2.515, -17.569], [3.278, 5.627, -17.322], [0.124, 8.845, -16.209], [0.486, 4.752, -16.126], [-0.046, 1.507, -15.116], [1.152, 6.86, -14.53], [-2.207, 4.915, -14.326], [2.139, 3.513, -14.206], [-1.086, 7.044, -12.522], [0.139, 4.764, -12.511], [-0.072, 1.922, -12.223], [1.1, 8.366, -12.208], [-0.123, 10.454, -12.244], [-2.005, 7.033, -10.064], [0.084, 5.595, -10.122], [1.99, 7.196, -10.002], [-0.031, 11.29, -9.93], [-2.007, 8.462, -8.046], [2.032, 8.529, -7.986], [0.031, 4.25, -8.042], [-0.014, 9.881, -7.974], [0.0, 0.0, -6.015], [-2.005, 7.088, -6.015], [0.0, 5.671, -6.015], [2.005, 7.088, -6.015], [2.005, 2.835, -4.01], [0.0, 9.924, -4.01], [-2.005, 2.835, -4.01], [0.0, 4.253, -4.01], [-4.01, 5.671, -2.005], [-2.005, 7.088, -2.005], [0.0, 5.671, -2.005], [2.005, 7.088, -2.005], [2.005, 2.835, 0.0], [0.0, 9.924, 0.0], [-2.005, 2.835, 0.0], [0.0, 4.253, 0.0], [0.0, 0.0, 2.005], [-2.005, 7.088, 2.005], [0.0, 5.671, 2.005], [2.005, 7.088, 2.005], [-2.005, 8.506, 4.01], [0.0, 9.924, 4.01], [-2.005, 2.835, 4.01], [0.0, 4.253, 4.01], [0.0, 0.0, 6.015], [-2.005, 7.088, 6.015], [0.0, 5.671, 6.015], [2.005, 7.088, 6.015], [0.02, 9.956, 8.033], [0.132, 4.281, 8.032], [2.045, 8.595, 8.046], [-1.924, 8.268, 8.157], [2.287, 5.307, 9.916], [-0.573, 5.07, 10.311], [-2.381, 6.914, 10.217], [1.921, 8.055, 10.514], [-1.39, 8.939, 11.903], [-2.983, 4.67, 12.041], [-0.034, 2.562, 12.297], [0.367, 6.738, 12.496], [-0.872, 4.731, 13.972], [2.888, 6.237, 13.978], [2.418, 3.557, 14.752], [-2.84, 5.961, 15.595], [-1.038, 2.778, 15.934], [0.488, 6.178, 16.137], [0.343, 9.216, 16.864], [3.452, 5.792, 18.595], [1.63, 2.727, 18.216], [0.734, 7.682, 19.159], [-1.331, 4.808, 18.78]]}}], "notes_on_the_results": {"notes": ["in cell 1 the two interfaces together are rich in the semiconductor's anions, as the search could choose among a face's endings and add atoms; a real contact with fewer to draw on could have another barrier", "in cell 1 none of the contact's atoms is clear of the semiconductor's, so the Fermi level is the reacted layer's, which needn't be a metal", "at electron barriers under 0.23 eV the Fermi level is inside r²SCAN's own conduction band, whose electrons may hold the barrier up", "in its cell the two crystals have mixed, so the interface isn't abrupt: the barrier there is that of the mixed layer found, and not of the contact's own crystal and face, and the interface energy includes the heat of that reaction, as far as this thin cell and short search let it go", "the search could add or remove atoms at the chemical potentials given, as if from a reservoir, and the interface energy includes what that gained; had the two crystals been their only source, with pure elements left over, the same cells would give −2.86 J/m², or less if those elements reacted in turn", "the learned potential has this contact's own cell up to 4% from r²SCAN's, so its choice of cells, and the strain energy that the interface energy rests on, are less sure", "the calculated gap is 0.2 to 0.4 eV narrower than the measured one"]}, "run_times": ["structure search with the learned potential PET-MAD, 3 runs (74 to 196 atoms): 239 to 914 s each on 16 vCPUs (AMD EPYC, Intel Xeon).", "r²SCAN relaxation in our DFT code (74 atoms): 63 s on 16 vCPUs (AMD EPYC).", "r²SCAN single point in our DFT code (74 atoms): 326 s on 16 vCPUs (AMD EPYC)."]}